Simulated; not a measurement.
{"kind": "the pinning of a ferroelectric domain wall by a point defect", "material": "Hf₀.₅Zr₀.₅O₂ (ordered, in planes that alternate along c)", "phase": "the polar orthorhombic phase (Pca2₁), with its long axis a, its polar and spacer layers of oxygen stacked along b, and its polar axis c. Its non-polar parent is taken as the cubic fluorite", "condition": "on its own relaxed lattice", "wall": "180° wall on (100), with the tetragonal pattern reversed and the polar layers in register", "domains": "B is A under the operation (a,b,−c) about a cation's site of the cubic fluorite. The tetragonal pattern is the oxygen columns' alternating shift along a.", "route": "As the wall moves, the threefold oxygens pass through the cations' plane, into the next tetrahedron along c.", "defect": "Y in place of Hf paired with a vacancy of O, with a charge of +1", "site": "at (0, 0, 0) and (0.25, −0.25, −0.25) of the non-polar parent's cell. The oxygen's site has 3 cation neighbours in A and 3 in B", "method": "Plane-wave PAW DFT at 0 K, with no applied field and no zero-point energy, in our DFT code, whose builds are named with the runs below. The main method is r²SCAN+rVV10, on whose forces the structures were relaxed. The periodic cell has 192 sites and two walls, and is 42 Å long. Its vectors are held at the clean cell's, midway through a step. The defect repeats every 7.1 Å along the wall, one to 51 Å², and every energy is for that area. A uniform background balances its charge, with no correction. Its images make a charged sheet, whose field can attract a wall that is more polarisable than a domain. One wall was put at 6 places, 2.6 Å apart. At each, the defect began on its own site, wherever the switching had carried that, and its diffusion wasn't searched. Deep in a domain the defect lies 12.3 Å or more from either wall. Each time DFT relaxed it, the learned potential PET-MAD then relaxed 11 shaken copies, and DFT tried the lowest other forms that it found, and those from the wall's other places, if any. PET-MAD also relaxed up to 27 starts each time with one nearby oxygen moved by about 1 Å. DFT tried up to three low forms from those, and any like forms from the other places, short of a hop, which lowered none of the structures. The cell's second wall has a slightly higher form than the first, and fell out of it in 1 of the relaxations. Each time it was put back and the cell relaxed again, so that its fall wouldn't count as the defect's. Switching carries one part of the defect along, and a wall that leaves it behind wasn't calculated. A wall's stated distance leaves out any slide or lean of under a fifth of a step. At its lowest place, the host's moves and any empty site count from a clean cell whose wall lies only about there, which can shift them by 0.1 Å or more. A climbing elastic band joins each place to the next. It began on the clean wall's path, and on another too where PET-MAD found a lower one from other orders of the moving rows. The values in r²SCAN, PBEsol, LDA and HSE06 are single points on the main method's structures, stretched to each one's own lattice, which tend to agree better than separate relaxations would. Our DFT code's energies are on a shifted 2×2×1 k-mesh, at a cutoff of 540 eV (510 in HSE06). Its search for lower electronic states was on for each of those points, which were closed shells, without spin.", "numerical_checks": "For 55 cases in AlN, GaN and ZnO, a cell of 1.5 or 2 times the area, with longer columns, changed 54 bindings by 0.012 eV on average (7% of their mean size, and 0.15 eV at most, though some under 0.04 eV rose by half or more), and one by 0.22 eV, or 46% (GaN's N vacancy with a charge of +3, which took another form in the wider cell). But the barrier through the defect, less the clean wall's, fell in 46 of the 47 that have one, on average by about 100% of its mean size, and in nine enough to change its sign. For three defects in PbTiO₃, at 2.25 times the area, those two changes were 27% and 87%. For six at HfO₂'s Pbca wall, at twice the area, they were 7% and 104%, and for a charged vacancy the second changed sign. At another of HfO₂'s (010) walls three bindings fell by 8 to 38%, most for a charged vacancy that had held the wall partway through a step. So barriers, and such bindings, hold only for the cell that is named. Other walls of fluorites, and the niobates, hadn't been compared so. In 16 cases VASP's bindings on the same structures differed by 4% on average. Three times as many shaken copies changed none of 15 defects in AlN, HfO₂ and PbTiO₃ by over 1 meV, but shakes can miss a lower form altogether. Only fluorites can have had such starts, and the method says if they did. ", "series": ["The 180° wall on (100), with the tetragonal pattern reversed and the polar layers in register, moving so that the threefold oxygens pass through the cations' plane, into the next tetrahedron along c, in Hf₀.₅Zr₀.₅O₂ (ordered, in planes that alternate along c), on its own relaxed lattice, with a defect at (0, 0, 0) and (0.25, −0.25, −0.25) of the non-polar parent's cell, in a supercell of 192 sites, changing the defect", "The 180° wall on (100), with the tetragonal pattern reversed and the polar layers in register, moving so that the threefold oxygens pass through the cations' plane, into the next tetrahedron along c, with Y in place of a cation paired with a vacancy of O, with a charge of +1, at (0, 0, 0) and (0.25, −0.25, −0.25) of the non-polar parent's cell, in a supercell of 192 sites, changing the crystal"], "lab_check": "No measured wall energy, barrier or binding energy was found for HfO₂ or ZrO₂, so these values are unchecked. Of the first twelve 180° walls calculated in Hf₀.₅Zr₀.₅O₂, the main method's lowest is the one that is locally Pbca, which is the one that has been imaged (PMC8814215). That is a weak test, since earlier calculations agree. A preprint's line scans find more La at two of HfO₂'s walls than in the domains (arXiv:2603.15041), and our mark, set beforehand, was that La paired with a vacancy binds by over 0.05 eV at more than half of the walls. It does so at four of the six that were calculated, one of them by only 0.07 eV, and the other two give no binding, since the vacancy hops. That too is weak, as it tests only a sign, and our rule for telling a hop was settled after those runs.", "doubts": ["Some of these results are doubtful; see the notes after them."], "frame": "The wall lies in the xy plane, with the domain A above it and B below, and a step moves it upwards, so that B grows. From the non-polar parent, A's cations are shifted against its anions towards +x, and B's towards −x, and at a 90° wall both towards +z as well. A row is a line of atoms along x.", "meanings": "The binding energy is how far the lowest of the wall's places lies below the defect deep in the domain that it prefers. It's about zero or negative for a defect that repels the wall. It's counted from the named site, and another may be far lower even in a domain. The highest climb is the largest rise from any place to a later one as the wall passes, where steps beyond those calculated are taken to have the clean barrier.", "binding_energy_eV": {"r²SCAN+rVV10": 0.91, "r²SCAN": 0.959, "PBEsol": 0.881, "LDA": 0.859, "HSE06": 1.014}, "energy_deep_in_B_less_that_deep_in_A_eV": {"r²SCAN+rVV10": 0.155, "r²SCAN": 0.136, "PBEsol": 0.138, "LDA": 0.16, "HSE06": 0.131}, "clean_wall's_barrier_eV": {"r²SCAN+rVV10": 0.112, "r²SCAN": 0.105, "PBEsol": 0.116, "LDA": 0.138, "HSE06": 0.106}, "highest_climb_to_pass_the_defect_upwards_and_downwards_eV": {"r²SCAN+rVV10": [1.299, 1.073], "r²SCAN": [1.305, 1.094], "PBEsol": [1.229, 1.035], "LDA": [1.261, 1.052], "HSE06": [1.352, 1.138]}, "agreement": "The methods agree on the sign of the defect's binding energy to the wall, and span 15% of the largest value. The methods agree on the sign of the highest climb to pass the defect, in the harder direction, less the clean wall's barrier, and span 11% of the largest value.", "as_the_wall_passes": {"states": ["defect deep in A", "wall 7.2 Å below the pair's middle", "top of band 1", "wall 2.5 Å below the pair's middle, in a changed form", "top of band 2", "wall 0.8 Å below the pair's middle", "top of band 3", "wall 3.3 Å above the pair's middle", "top of band 4", "wall 5.9 Å above the pair's middle", "defect deep in B"], "energies_eV": {"r²SCAN+rVV10": [0.0, 0.064, 0.163, -0.409, -0.051, -0.91, 0.389, 0.246, 0.333, 0.171, 0.155], "r²SCAN": [0.0, 0.059, 0.135, -0.461, -0.075, -0.959, 0.346, 0.231, 0.306, 0.151, 0.136], "PBEsol": [0.0, 0.059, 0.154, -0.421, -0.085, -0.881, 0.349, 0.215, 0.31, 0.151, 0.138], "LDA": [0.0, 0.066, 0.193, -0.394, -0.074, -0.859, 0.402, 0.235, 0.353, 0.176, 0.16], "HSE06": [0.0, 0.058, 0.124, -0.514, -0.084, -1.014, 0.339, 0.245, 0.315, 0.154, 0.131]}}, "in_r²SCAN+rVV10": {"clean_wall_energy_mJ_per_m2": 250, "single_domain": {"lattice_Å": {"a": 5.251, "b": 5.039, "c": 5.063}, "change_of_polarisation_as_the_wall_passes_by_Berry_phases_µC_per_cm2": 134.4}, "deep_in_A": {"Y in place of Hf": {"distances_to_the_nearest_counter_ions_Å": [2.11, 2.18, 2.24, 2.27, 2.27, 2.29, 2.72, 3.48], "Bader_charge": 2.23}, "a vacancy of O": {"distances_of_the_nearest_counter_ions_from_the_empty_site_Å": [2.15, 2.26, 2.39, 3.27]}, "from_the_first_part_to_the_second_Å": [-1.86, -0.89, 0.63], "furthest_move_of_a_host_atom": "O, by 0.50 Å"}, "deep_in_B": {"Y in place of Hf": {"distances_to_the_nearest_counter_ions_Å": [2.17, 2.23, 2.25, 2.26, 2.29, 2.32, 2.38, 3.15], "Bader_charge": 2.25}, "a vacancy of O": {"distances_of_the_nearest_counter_ions_from_the_empty_site_Å": [2.24, 2.25, 2.39, 3.27]}, "from_the_first_part_to_the_second_Å": [-3.23, -0.93, 0.54], "furthest_move_of_a_host_atom": "O, by 0.41 Å"}, "at_the_lowest_of_the_wall's_places": {"Y in place of Hf": {"distances_to_the_nearest_counter_ions_Å": [2.13, 2.15, 2.18, 2.28, 2.33, 2.39, 2.75, 2.94], "Bader_charge": 2.23}, "a vacancy of O": {"distances_of_the_nearest_counter_ions_from_the_empty_site_Å": [2.24, 2.24, 2.63, 3.0]}, "from_the_first_part_to_the_second_Å": [-2.48, -0.73, 0.5], "furthest_move_of_a_host_atom": "O, by 0.51 Å"}}, "from_the_last_filled_level_to_the_first_empty_one_on_the_k-mesh_deep_in_A_deep_in_B_and_at_the_lowest_place_eV": {"about": "The charged sheet bends the bands across this cell, which can narrow these by 1 eV or more, and in a squat cell its images can widen them. So they're neither the crystal's gap nor a lone defect's level.", "r²SCAN+rVV10": [3.07, 2.99, 3.69], "HSE06": [4.1, 4.01, 4.71], "with_the_walls_and_no_defect": {"r²SCAN+rVV10": 4.36, "HSE06": 5.48}}, "structure_in_r²SCAN+rVV10": {"about": "The atoms within 3.9 Å of the first-named part of the defect at the lowest of the wall's places, in Å from it.", "atoms": ["Y 0.000 0.000 0.000", "O -0.969 -1.777 -0.647", "O 1.167 1.017 -1.487", "O 0.440 -0.851 1.954", "O -1.446 1.211 1.278", "O 1.152 1.621 1.223", "O -1.448 1.123 -1.528", "O 2.605 -0.722 0.498", "O 1.596 -1.630 -1.861", "Zr 2.370 2.242 -0.336", "Zr 2.287 0.101 2.421", "O -0.564 3.248 -0.699", "Zr -2.566 2.390 -0.228", "Hf -0.116 2.396 -2.574", "O -0.801 -0.941 -3.341", "Hf -0.152 2.423 2.684", "Zr 2.497 -2.649 -0.228", "Hf -0.156 -2.662 -2.502", "Hf -0.194 -2.561 2.698", "Zr -2.800 0.204 2.508", "Zr 2.356 0.022 -2.946", "O 1.124 -3.429 1.214", "Zr -2.693 -2.797 -0.336"]}, "notes_on_the_results": {"doubts": ["In 1 of the 7 relaxed structures, which are marked below, a host atom lies over 1 Å from its place in the clean cell, so the defect has changed its form there. Any value that rests on them includes that change, which in so narrow a cell can take in a whole layer of oxygen. Such a layer can be half reversed, so the wall's stated distances are then only nominal, a lower form at one place may have been refused as another's, and one step's barrier isn't like for like with other defects'.", "At 3 of its places the flat wall was no minimum, and all or part of it moved with no barrier.", "At its lowest place the wall is partway through a step. Holding it there costs more for a larger area, so the binding depends on the defects' spacing."]}, "run_times": ["r²SCAN+rVV10 relaxation of the unit cell in our DFT code, with starts or steps proposed by the learned potential PET-MAD, and its Berry phases (12 atoms): 55 s on 8 vCPUs (AMD EPYC).", "r²SCAN+rVV10 relaxations and elastic bands of a clean wall in our DFT code, with starts or steps proposed by the learned potential PET-MAD and a rough term for long-range fields (96 atoms): 1,049 s on 16 vCPUs (AMD EPYC).", "r²SCAN+rVV10 single points in our DFT code, with a search for lower electronic states, 3 runs (96 to 192 atoms): 514 to 1,837 s each on 16 vCPUs (AMD EPYC, Intel Xeon).", "r²SCAN+rVV10 relaxations and elastic bands of the clean wall in the defect's cell, in our DFT code, with starts or steps proposed by the learned potential PET-MAD (192 atoms): 2,527 s on 32 vCPUs (AMD EPYC).", "r²SCAN+rVV10 relaxations of the defect with the wall at one place, in our DFT code, with starts or steps proposed by the learned potential PET-MAD, 9 runs (191 atoms): 99 to 1,352 s each on 16 vCPUs (AMD EPYC, Intel Xeon).", "r²SCAN+rVV10 relaxations in our DFT code, where the defect's forms at the wall's places differed, from each other's, 2 runs (191 atoms): 2,944 to 3,048 s each on 16 vCPUs (Intel Xeon, Intel Xeon 6975P-C).", "a search by the learned potential PET-MAD for forms of the defect with one anion moved far, and r²SCAN+rVV10 relaxations in our DFT code of any low ones, 8 runs (191 atoms): 191 to 952 s each on 16 vCPUs (AMD EPYC 9755, AMD EPYC 9R45, Intel Xeon, Intel Xeon 6975P-C).", "r²SCAN+rVV10 elastic bands of one step of the wall, in our DFT code, with starts or steps proposed by the learned potential PET-MAD, 4 runs (191 atoms): 1,230 to 3,556 s each on 16 vCPUs (AMD EPYC, Intel Xeon).", "r²SCAN relaxation of the unit cell in our DFT code, with starts or steps proposed by the learned potential PET-MAD, and its Berry phases (12 atoms): 61 s on 8 vCPUs (AMD EPYC).", "r²SCAN single points in our DFT code, with a search for lower electronic states, 2 runs (191 to 192 atoms): 1,567 to 3,962 s each on 16 vCPUs (AMD EPYC, Intel Xeon).", "PBEsol relaxation of the unit cell in our DFT code, with starts or steps proposed by the learned potential PET-MAD, and its Berry phases (12 atoms): 62 s on 8 vCPUs (AMD EPYC).", "PBEsol single points in our DFT code, with a search for lower electronic states, 2 runs (191 to 192 atoms): 370 to 1,106 s each on 16 vCPUs (Intel Xeon).", "LDA relaxation of the unit cell in our DFT code, with starts or steps proposed by the learned potential PET-MAD, and its Berry phases (12 atoms): 55 s on 8 vCPUs (AMD EPYC).", "LDA single points in our DFT code, with a search for lower electronic states, 2 runs (191 to 192 atoms): 424 to 613 s each on 16 vCPUs (AMD EPYC, Intel Xeon).", "HSE06 relaxation of the unit cell in our DFT code, with starts or steps proposed by the learned potential PET-MAD (12 atoms): 60 s on 8 vCPUs (AMD EPYC).", "HSE06 single points in our DFT code, with a search for lower electronic states (192 atoms): 3,895 s on 32 vCPUs (AMD EPYC).", "HSE06 single points in our DFT code, with a search for lower electronic states (191 atoms): 252 s on one H100."]}